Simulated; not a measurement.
{"formula": "Ca2(Se2O5)(SeO3)", "space_group": "P-1", "property": "infrared spectrum", "method": {"name": "r²SCAN, from the harmonic vibrations at Γ and the Born charges", "program": "dft", "known_error": "In our tests of r²SCAN on 200 measured infrared and Raman lines of 41 crystals, half of the frequencies were within 1.6% and nine in ten within 7%, soft ones worst, but no intensity was compared with a measurement."}, "notes": ["By symmetry, the optical modes are 39Ag, seen in Raman spectra alone; and 36Au, seen in infrared spectra alone.", "Only a few kinds of bond are examined in naming a mode's motion, so it may also stretch others.", "The lines are at their harmonic, transverse frequencies. Stability away from Γ wasn't calculated. Intensities are areas, averaged over directions and for a mole of the formula as it's written. A relative one has the largest as 100, and is null where symmetry forbids the line. Only the main shares of the kinetic energy are given.", "The remaining notes are on the crystal's structure and ground state.", "The gap in r²SCAN is typically 20 to 30% too narrow, by our tests."], "caution": "Some of these results are doubtful; see the notes after them.", "structure": {"cell": {"a": 5.521, "b": 8.255, "c": 8.725, "alpha": 92.8, "beta": 95.91, "gamma": 97.33}, "sites": [["Ca", "2i", 0.2079, 0.3392, 0.0381], ["Ca", "2i", 0.258, 0.5442, 0.6525], ["Se", "2i", 0.225, 0.1774, 0.4207], ["Se", "2i", 0.2734, 0.9435, 0.8177], ["Se", "2i", 0.3242, 0.6899, 0.2396], ["O", "2i", 0.0054, 0.0222, 0.3112], ["O", "2i", 0.0484, 0.3147, 0.4782], ["O", "2i", 0.0484, 0.5733, 0.1788], ["O", "2i", 0.1819, 0.7547, 0.8702], ["O", "2i", 0.2486, 0.0731, 0.9628], ["O", "2i", 0.3674, 0.2668, 0.2798], ["O", "2i", 0.4114, 0.6267, 0.4159], ["O", "2i", 0.4903, 0.4178, 0.86]], "relaxed_in": "r²SCAN", "starting_structure": "a calculated one from the Materials Project"}, "values": {"infrared_active_lines": 36, "strongest_line_cm-1": 775, "its_intensity_km_per_mol": 731, "total_intensity_km_per_mol": 7062, "highest_polar_longitudinal_frequency_cm-1": 928, "lines": [{"frequency_cm-1": 56, "symmetry": "Au", "relative_intensity": 2, "raman_active": false, "kinetic_energy": "Se 60%, O 33%"}, {"frequency_cm-1": 60, "symmetry": "Ag", "relative_intensity": null, "raman_active": true, "kinetic_energy": "Se 74%, O 24%", "motion": "shifts Se₂O₅ groups"}, {"frequency_cm-1": 70, "symmetry": "Au", "relative_intensity": 3, "raman_active": false, "kinetic_energy": "O 55%, Se 36%"}, {"frequency_cm-1": 80, "symmetry": "Ag", "relative_intensity": null, "raman_active": true, "kinetic_energy": "Se 60%, O 35%", "motion": "shifts Se₂O₅ groups"}, {"frequency_cm-1": 94, "symmetry": "Au", "relative_intensity": 1, "raman_active": false, "kinetic_energy": "Se 63%, O 31%"}, {"frequency_cm-1": 102, "symmetry": "Ag", "relative_intensity": null, "raman_active": true, "kinetic_energy": "Se 65%, O 28%", "motion": "shifts SeO₃ groups"}, {"frequency_cm-1": 108, "symmetry": "Ag", "relative_intensity": null, "raman_active": true, "kinetic_energy": "Se 64%, O 29%", "motion": "shifts Se₂O₅ groups"}, {"frequency_cm-1": 116, "symmetry": "Au", "relative_intensity": 2, "raman_active": false, "kinetic_energy": "O 47%, Se 46%"}, {"frequency_cm-1": 121, "symmetry": "Ag", "relative_intensity": null, "raman_active": true, "kinetic_energy": "Se 62%, O 27%"}, {"frequency_cm-1": 127, "symmetry": "Ag", "relative_intensity": null, "raman_active": true, "kinetic_energy": "Se 60%, O 28%"}, {"frequency_cm-1": 128, "symmetry": "Au", "relative_intensity": 1, "raman_active": false, "kinetic_energy": "O 62%, Ca 20%, Se 18%"}, {"frequency_cm-1": 140, "symmetry": "Ag", "relative_intensity": null, "raman_active": true, "kinetic_energy": "Se 63%, O 31%"}, {"frequency_cm-1": 143, "symmetry": "Ag", "relative_intensity": null, "raman_active": true, "kinetic_energy": "Se 52%, O 38%"}, {"frequency_cm-1": 150, "symmetry": "Au", "relative_intensity": 4, "raman_active": false, "kinetic_energy": "Se 48%, O 42%"}, {"frequency_cm-1": 153, "symmetry": "Ag", "relative_intensity": null, "raman_active": true, "kinetic_energy": "O 68%, Se 23%"}, {"frequency_cm-1": 156, "symmetry": "Au", "relative_intensity": 2, "raman_active": false, "kinetic_energy": "O 44%, Se 39%, Ca 17%"}, {"frequency_cm-1": 163, "symmetry": "Ag", "relative_intensity": null, "raman_active": true, "kinetic_energy": "O 56%, Ca 30%"}, {"frequency_cm-1": 170, "symmetry": "Au", "relative_intensity": 1, "raman_active": false, "kinetic_energy": "O 45%, Se 33%, Ca 21%"}, {"frequency_cm-1": 176, "symmetry": "Ag", "relative_intensity": null, "raman_active": true, "kinetic_energy": "Ca 53%, O 34%"}, {"frequency_cm-1": 176, "symmetry": "Au", "relative_intensity": 2, "raman_active": false, "kinetic_energy": "O 59%, Se 22%, Ca 19%"}, {"frequency_cm-1": 177, "symmetry": "Ag", "relative_intensity": null, "raman_active": true, "kinetic_energy": "O 72%, Ca 19%"}, {"frequency_cm-1": 188, "symmetry": "Au", "relative_intensity": 23, "raman_active": false, "kinetic_energy": "O 45%, Ca 43%"}, {"frequency_cm-1": 190, "symmetry": "Ag", "relative_intensity": null, "raman_active": true, "kinetic_energy": "Ca 65%, O 30%"}, {"frequency_cm-1": 196, "symmetry": "Au", "relative_intensity": 5, "raman_active": false, "kinetic_energy": "O 52%, Ca 32%, Se 15%", "motion": "bends Se₂O₅ groups"}, {"frequency_cm-1": 202, "symmetry": "Ag", "relative_intensity": null, "raman_active": true, "kinetic_energy": "O 40%, Ca 40%, Se 20%"}, {"frequency_cm-1": 208, "symmetry": "Ag", "relative_intensity": null, "raman_active": true, "kinetic_energy": "O 57%, Ca 33%"}, {"frequency_cm-1": 209, "symmetry": "Au", "relative_intensity": 6, "raman_active": false, "kinetic_energy": "O 51%, Ca 42%"}, {"frequency_cm-1": 212, "symmetry": "Au", "relative_intensity": 41, "raman_active": false, "kinetic_energy": "O 47%, Ca 45%"}, {"frequency_cm-1": 217, "symmetry": "Ag", "relative_intensity": null, "raman_active": true, "kinetic_energy": "Ca 52%, O 43%"}, {"frequency_cm-1": 219, "symmetry": "Ag", "relative_intensity": null, "raman_active": true, "kinetic_energy": "O 55%, Ca 26%, Se 19%"}, {"frequency_cm-1": 220, "symmetry": "Au", "relative_intensity": 15, "raman_active": false, "kinetic_energy": "O 45%, Se 36%, Ca 19%"}, {"frequency_cm-1": 231, "symmetry": "Ag", "relative_intensity": null, "raman_active": true, "kinetic_energy": "O 58%, Ca 34%"}, {"frequency_cm-1": 232, "symmetry": "Au", "relative_intensity": 13, "raman_active": false, "kinetic_energy": "Ca 67%, O 25%"}, {"frequency_cm-1": 237, "symmetry": "Au", "relative_intensity": 22, "raman_active": false, "kinetic_energy": "O 62%, Ca 28%"}, {"frequency_cm-1": 242, "symmetry": "Ag", "relative_intensity": null, "raman_active": true, "kinetic_energy": "O 68%, Ca 25%"}, {"frequency_cm-1": 246, "symmetry": "Au", "relative_intensity": 26, "raman_active": false, "kinetic_energy": "O 59%, Ca 29%"}, {"frequency_cm-1": 254, "symmetry": "Ag", "relative_intensity": null, "raman_active": true, "kinetic_energy": "O 63%, Ca 31%"}, {"frequency_cm-1": 258, "symmetry": "Ag", "relative_intensity": null, "raman_active": true, "kinetic_energy": "O 49%, Ca 43%"}, {"frequency_cm-1": 266, "symmetry": "Au", "relative_intensity": 26, "raman_active": false, "kinetic_energy": "O 44%, Ca 42%"}, {"frequency_cm-1": 279, "symmetry": "Ag", "relative_intensity": null, "raman_active": true, "kinetic_energy": "Ca 60%, O 31%"}, {"frequency_cm-1": 280, "symmetry": "Au", "relative_intensity": 14, "raman_active": false, "kinetic_energy": "Ca 60%, O 30%"}, {"frequency_cm-1": 316, "symmetry": "Au", "relative_intensity": 45, "raman_active": false, "kinetic_energy": "O 83%", "motion": "bends Se₂O₅ groups"}, {"frequency_cm-1": 322, "symmetry": "Ag", "relative_intensity": null, "raman_active": true, "kinetic_energy": "O 87%", "motion": "bends Se₂O₅ groups"}, {"frequency_cm-1": 337, "symmetry": "Au", "relative_intensity": 0, "raman_active": false, "kinetic_energy": "O 84%", "motion": "bends Se₂O₅ groups"}, {"frequency_cm-1": 342, "symmetry": "Ag", "relative_intensity": null, "raman_active": true, "kinetic_energy": "O 83%", "motion": "bends Se₂O₅ groups"}, {"frequency_cm-1": 362, "symmetry": "Au", "relative_intensity": 20, "raman_active": false, "kinetic_energy": "O 90%", "motion": "bends Se₂O₅ groups"}, {"frequency_cm-1": 369, "symmetry": "Ag", "relative_intensity": null, "raman_active": true, "kinetic_energy": "O 87%", "motion": "bends Se₂O₅ groups"}, {"frequency_cm-1": 390, "symmetry": "Au", "relative_intensity": 12, "raman_active": false, "kinetic_energy": "O 87%", "motion": "bends SeO₃ groups"}, {"frequency_cm-1": 391, "symmetry": "Ag", "relative_intensity": null, "raman_active": true, "kinetic_energy": "O 88%", "motion": "bends SeO₃ groups"}, {"frequency_cm-1": 403, "symmetry": "Ag", "relative_intensity": null, "raman_active": true, "kinetic_energy": "O 75%, Se 23%", "motion": "bends Se₂O₅ groups"}, {"frequency_cm-1": 404, "symmetry": "Au", "relative_intensity": 13, "raman_active": false, "kinetic_energy": "O 83%, Se 16%", "motion": "bends Se₂O₅ groups"}, {"frequency_cm-1": 414, "symmetry": "Au", "relative_intensity": 20, "raman_active": false, "kinetic_energy": "O 76%, Se 24%"}, {"frequency_cm-1": 421, "symmetry": "Ag", "relative_intensity": null, "raman_active": true, "kinetic_energy": "O 81%, Se 18%", "motion": "bends Se₂O₅ groups"}, {"frequency_cm-1": 425, "symmetry": "Ag", "relative_intensity": null, "raman_active": true, "kinetic_energy": "O 87%", "motion": "bends SeO₃ groups"}, {"frequency_cm-1": 427, "symmetry": "Au", "relative_intensity": 27, "raman_active": false, "kinetic_energy": "O 86%"}, {"frequency_cm-1": 469, "symmetry": "Ag", "relative_intensity": null, "raman_active": true, "kinetic_energy": "O 81%, Se 18%", "motion": "bends SeO₃ groups"}, {"frequency_cm-1": 471, "symmetry": "Au", "relative_intensity": 44, "raman_active": false, "kinetic_energy": "O 80%, Se 18%", "motion": "bends SeO₃ groups"}, {"frequency_cm-1": 480, "symmetry": "Au", "relative_intensity": 51, "raman_active": false, "kinetic_energy": "O 87%"}, {"frequency_cm-1": 490, "symmetry": "Ag", "relative_intensity": null, "raman_active": true, "kinetic_energy": "O 90%"}, {"frequency_cm-1": 542, "symmetry": "Au", "relative_intensity": 96, "raman_active": false, "kinetic_energy": "O 88%", "motion": "stretches Se–O antisymmetrically"}, {"frequency_cm-1": 549, "symmetry": "Ag", "relative_intensity": null, "raman_active": true, "kinetic_energy": "O 87%", "motion": "stretches Se–O antisymmetrically"}, {"frequency_cm-1": 685, "symmetry": "Au", "relative_intensity": 95, "raman_active": false, "kinetic_energy": "O 81%, Se 19%", "motion": "stretches Se–O antisymmetrically"}, {"frequency_cm-1": 710, "symmetry": "Ag", "relative_intensity": null, "raman_active": true, "kinetic_energy": "O 82%, Se 18%", "motion": "stretches Se–O antisymmetrically"}, {"frequency_cm-1": 737, "symmetry": "Au", "relative_intensity": 87, "raman_active": false, "kinetic_energy": "O 82%, Se 17%", "motion": "stretches Se–O antisymmetrically"}, {"frequency_cm-1": 758, "symmetry": "Ag", "relative_intensity": null, "raman_active": true, "kinetic_energy": "O 83%, Se 17%", "motion": "stretches Se–O antisymmetrically"}, {"frequency_cm-1": 775, "symmetry": "Au", "relative_intensity": 100, "raman_active": false, "kinetic_energy": "O 81%, Se 19%", "motion": "stretches Se–O antisymmetrically"}, {"frequency_cm-1": 796, "symmetry": "Ag", "relative_intensity": null, "raman_active": true, "kinetic_energy": "O 82%, Se 17%", "motion": "stretches Se–O antisymmetrically"}, {"frequency_cm-1": 805, "symmetry": "Ag", "relative_intensity": null, "raman_active": true, "kinetic_energy": "O 82%, Se 17%", "motion": "stretches Se–O"}, {"frequency_cm-1": 807, "symmetry": "Au", "relative_intensity": 57, "raman_active": false, "kinetic_energy": "O 85%, Se 15%", "motion": "stretches Se–O"}, {"frequency_cm-1": 822, "symmetry": "Au", "relative_intensity": 18, "raman_active": false, "kinetic_energy": "O 88%", "motion": "stretches Se–O"}, {"frequency_cm-1": 832, "symmetry": "Ag", "relative_intensity": null, "raman_active": true, "kinetic_energy": "O 89%", "motion": "stretches Se–O"}, {"frequency_cm-1": 838, "symmetry": "Au", "relative_intensity": 31, "raman_active": false, "kinetic_energy": "O 87%", "motion": "stretches Se–O symmetrically"}, {"frequency_cm-1": 850, "symmetry": "Ag", "relative_intensity": null, "raman_active": true, "kinetic_energy": "O 87%", "motion": "stretches Se–O"}, {"frequency_cm-1": 895, "symmetry": "Ag", "relative_intensity": null, "raman_active": true, "kinetic_energy": "O 86%", "motion": "stretches Se–O"}, {"frequency_cm-1": 905, "symmetry": "Au", "relative_intensity": 41, "raman_active": false, "kinetic_energy": "O 86%", "motion": "stretches Se–O"}]}, "ground_state": {"method": "r²SCAN", "program": "dft", "energy_above_hull_meV_per_atom": 0, "magnetic_order": "none"}, "notes_on_the_results": {"notes": ["The second strongest line, at 542 cm⁻¹, is 96% as strong as the strongest, so a small error could make them change places.", "The Born charges, as means over directions and each element's atoms, are 2.58 for Ca, 2.70 for Se and −1.66 for O. A line's dipole needn't follow from the mean Born charges, since their principal values run from 1.50 to 4.12 for Se and from −3.81 to −0.71 for O."]}, "run_times": {"this_property": ["r²SCAN DFPT Γ-point phonons, permittivity and Born charges with their ground state (26 atoms, 24 k-points, further k-points of its own for the field's response): 90 s on 16 vCPUs (AMD EPYC)."]}}